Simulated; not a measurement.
{"formula": "Tl2TiSb2Se6", "space_group": "C2/m", "property": "refractive index and optical absorption", "method": {"name": "r²SCAN+rVV10 by independent particles, moved to HSE06's gap, without excitons, local fields, phonons or spin–orbit coupling", "program": "dft", "known_error": "In our tests on 54 crystals with direct gaps over 1.2 eV, it missed the refractive index measured below the gap by 3% on average, while Abbe numbers were about a quarter too high, and absorption near the edge was often only half the measured."}, "notes": ["If p, d or f levels of Tl and Sb form a band edge, spin–orbit coupling mixes them, which can shrink the spread between polarisations.", "The onsets share the error of HSE06's gap. In our tests on 150 semiconductors to which it gave 1 to 4 eV, HSE06 missed the measured gap by 0.3 eV on average, and was up to about 1 eV too narrow in ionic ones.", "Coordinates of k are in the reciprocal axes of the conventional cell.", "The remaining notes are on the crystal's structure and ground state.", "Without spin–orbit coupling, a narrow gap in r²SCAN+rVV10 of a compound of Sb, Te, Hg or Tl can be too wide as well as too narrow."], "caution": "Some of these results are doubtful; see the notes after them.", "structure": {"cell": {"a": 6.909, "b": 11.94, "c": 7.91, "beta": 107.87}, "sites": [["Tl", "4g", 0, 0.1717, 0], ["Ti", "2c", 0, 0, 0.5], ["Sb", "4h", 0, 0.3309, 0.5], ["Se", "4i", 0.237, 0, 0.2993], ["Se", "8j", 0.2251, 0.1521, 0.7005]], "relaxed_in": "r²SCAN+rVV10", "starting_structure": "a calculated one from the Alexandria database"}, "values": {"refractive_index_at_long_wavelengths": 4.08, "electronic_permittivity": 16.6, "refractive_index_at_589_nm": 3.26, "refractive_index_at_589_nm_by_polarisation": {"along b": 2.64, "at 8° from a": 2.89, "nearly perpendicular to the ab plane": 4.24}, "birefringence_at_long_wavelengths": 0.933, "birefringence_at_589_nm": 1.607, "abbe_number": null, "onset_of_direct_absorption_at_1_per_μm_eV": 1.1, "onset_above_band_gap_eV": 0.09, "onset_of_direct_absorption_at_10_per_μm_eV": 1.18, "direct_absorption_at_589_nm_per_μm": 26, "efficiency_of_an_ideal_solar_cell_0.5_μm_thick_by_direct_absorption_percent": 29.6}, "ground_state": {"method": "r²SCAN+rVV10", "program": "dft", "energy_above_hull_meV_per_atom": 16, "magnetic_order": "none"}, "notes_on_the_results": {"notes": ["Every transition is moved up by 0.39 eV, which makes the least direct gap 1.05 eV, as in HSE06. The band gap in HSE06 is 1.01 eV, and without phonons nothing is absorbed between the two.", "The transition across r²SCAN+rVV10's least direct gap, at the zone-boundary point k = (0, 1, 0), is allowed: its Kane energy 2|p|²/m is 1.66 eV, as a mean over polarisations.", "Some polarisation reaches 1 per μm at 1.05 eV, and at 1.48 eV all of them do, a spread of 0.42 eV. The first polarisation lies at 7° from a and the last perpendicular to the ab plane, 83° apart.", "Up to 8 eV, the mean ε₂, smoothed by 0.1 eV, has peaks of 20 at 1.6 eV and 19 at 3.5 eV.", "Light of 589 nm lies above the direct gap, so the index there is the real part of a complex one, which we haven't tested and which can change fast with the wavelength. The mean index rises by 0.5812 from 656 to 486 nm, for an Abbe number of 3.9, which doesn't count, since the crystal absorbs at or near those wavelengths.", "Sunlight (AM1.5G) offers 47.4 mA/cm² above the band gap of 1.01 eV, of which a film 500 nm thick on a mirror, with no reflection at its front, absorbs 44.4. With only the radiative loss of a perfect absorber with that gap, a film's efficiency would be 29.6%."]}, "run_times": {"this_property": ["HSE06 single point with band energies (11 atoms, 48 k-points, bands at 6 k-points): 46 s on 16 vCPUs (Intel Xeon).", "HSE06 single point (11 atoms, 48 k-points): 21 s on 16 vCPUs (Intel Xeon).", "r²SCAN+rVV10 single point with independent-particle optics (11 atoms, 100 k-points, 143 bands, k·p interpolation between the k-points): 2.4 min on 4 vCPUs (Intel Xeon).", "r²SCAN+rVV10 single point with independent-particle optics (11 atoms, 100 k-points, 1 k-point for the optics, 23 empty bands): 82 s on 4 vCPUs (Intel Xeon).", "Together these used 33 vCPU-minutes."]}}